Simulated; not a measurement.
{"formula": "V7(PO4)6", "space_group": "P-1", "property": "effective masses", "method": {"name": "r²SCAN+U without spin–orbit coupling or phonons, as the bare bands' conductivity masses, averaged over each edge's carriers at 300 K", "program": "The DFT code and BoltzTraP2 26.3.1"}, "notes": ["A carrier's mass is the harmonic mean over directions.", "The distance to the next band is the least at one k-point, among the states within 0.1 eV of the edge.", "The moments are held in their order, which a real crystal may have lost at 300 K. Another order, even of nearly the same energy, can halve or double a heavy mass.", "Values are capped at 50 mₑ. A heavier mass is only rough, and the interpolation's noise can make it far too light.", "These masses can depend strongly on the U, and with the same U two codes differed by a quarter in one of our tests. Real carriers in such a crystal may hop as small polarons, which are left out.", "The remaining notes are on the crystal's structure and ground state.", "In our tests on oxides, the gap in r²SCAN with a U missed measured ones by 0.5 eV on average, and was about as often too wide as too narrow.", "r²SCAN+U can choose the wrong magnetic order, or give one to a crystal that really has none."], "caution": "Some of these results are doubtful; see the notes after them.", "structure": {"cell": {"a": 6.398, "b": 8.084, "c": 9.267, "alpha": 106, "beta": 108.43, "gamma": 101.95}, "sites": [["V", "1a", 0, 0, 0], ["V", "2i", 0.0454, 0.7127, 0.5205], ["V", "2i", 0.2746, 0.8107, 0.2829], ["V", "2i", 0.3908, 0.4646, 0.1172], ["P", "2i", 0.0956, 0.593, 0.8367], ["P", "2i", 0.2254, 0.142, 0.7686], ["P", "2i", 0.3982, 0.2418, 0.3725], ["O", "2i", 0.0149, 0.1781, 0.6586], ["O", "2i", 0.0684, 0.5464, 0.6556], ["O", "2i", 0.1309, 0.7868, 0.929], ["O", "2i", 0.1231, 0.5327, 0.1644], ["O", "2i", 0.2088, 0.945, 0.7051], ["O", "2i", 0.2262, 0.1985, 0.9437], ["O", "2i", 0.2471, 0.2862, 0.4659], ["O", "2i", 0.2737, 0.05, 0.2389], ["O", "2i", 0.3057, 0.5335, 0.9167], ["O", "2i", 0.3664, 0.7514, 0.5027], ["O", "2i", 0.4534, 0.2615, 0.773], ["O", "2i", 0.4506, 0.3739, 0.2893]], "relaxed_in": "r²SCAN+U (U = 1 eV on V)", "starting_structure": "a calculated one from the Materials Project"}, "values": {"electron_mass_mₑ": 34, "electron_masses_by_direction_mₑ": {"along a": 12, "at 12° from [111]": "over 50", "at 13° from [01−1]": "over 50"}, "electron_density_of_states_mass_mₑ": 12, "effective_density_of_conduction_states_at_300_K_per_cm3": 1.1e+21, "distance_to_the_next_conduction_band_of_its_spin_eV": 0.01, "hole_mass_mₑ": "over 50", "hole_masses_by_direction_mₑ": {"at 8° from [1−1−1]": "over 50", "at 22° from [111]": "over 50", "at 8° from [01−1]": "over 50"}, "hole_density_of_states_mass_mₑ": 14, "effective_density_of_valence_states_at_300_K_per_cm3": 1.3e+21, "distance_to_the_next_valence_band_of_its_spin_eV": 0.04}, "ground_state": {"method": "r²SCAN+U", "program": "dft", "energy_above_hull_meV_per_atom": 11, "magnetic_order": "antiferromagnetic"}, "notes_on_the_results": {"notes": ["Electrons: 12.0 mₑ along a, 340 at 12° from [111] and 1200 at 13° from [01−1], with a harmonic mean of 34.4. Their density-of-states mass, with all bands and valleys, is 12.2 mₑ. At the edge's own wavevector, the next band of its spin lies 0.05 eV higher. Among the states within 0.1 eV of the edge, that vertical distance falls to about 0.01 eV.", "Holes: 51 mₑ at 8° from [1−1−1], 120 at 22° from [111] and 15000 at 8° from [01−1], with a harmonic mean of 110. Their density-of-states mass, with all bands and valleys, is 14.0 mₑ. At the edge's own wavevector, the next band of its spin lies 0.11 eV lower. Among the states within 0.1 eV of the edge, that vertical distance falls to about 0.04 eV.", "The gap of these bands, 0.29 eV, is well under HSE06's, 1.29, but HSE06 can overstate the gaps of such compounds, so either may be the nearer.", "The real crystal may be a metal, without these band edges.", "The magnetic cell is twice as large as the crystal's primitive cell. That folds the bands, so the next band can be the same one, brought from another wavevector."], "on_the_method": {"known_error": "We have no test on magnets or on bands as narrow as its electrons' and holes', whose masses depend strongly on the functional and the U, and whose real carriers often hop as small polarons."}}, "run_times": {"this_property": ["r²SCAN+U single point with band energies, 5 runs (74 atoms, 48 k-points, spin-polarised): from 78 s (bands at 1 k-point) to 13 min (bands at 320 k-points) on 16 vCPUs (AMD EPYC), summing to 29 min.", "BoltzTraP2, band interpolation and Boltzmann transport (74 atoms, 22 bands, 67 irreducible k-points): 3 s on 4 vCPUs (Intel Xeon).", "Together these used 7.8 vCPU-hours."]}}